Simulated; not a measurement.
{"formula": "Hf3PdPt2ZnIn2", "space_group": "Amm2", "property": "plasma frequency and Fermi velocity", "method": {"name": "r²SCAN", "program": "The DFT code and BoltzTraP2 26.3.1", "known_error": "In our tests on 28 metals, its plasma frequencies missed the measured ones by 13% in the median and were mostly too high, most of all in the magnets Fe and FeSn, at 1.7 and 2.6 times the measured."}, "notes": ["BoltzTraP2 interpolated the bands from 552 irreducible k-points. The sums over the Fermi surface are at 300 K, without spin–orbit coupling. The plasma frequency is Drude's, unscreened. All electrons are taken to have one mean free path λ, which isn't calculated. Correlations that make electrons heavier are left out."], "caution": "Some of these results are doubtful; see the notes after them.", "structure": {"cell": {"a": 3.432, "b": 12.951, "c": 7.441}, "sites": [["Hf", "2a", 0, 0, 0], ["Hf", "4d", 0, 0.1911, 0.3752], ["Pd", "2a", 0, 0, 0.5635], ["Pt", "4e", 0.5, 0.1654, 0.0887], ["Zn", "2b", 0.5, 0, 0.3083], ["In", "4e", 0.5, 0.1319, 0.719]], "relaxed_in": "r²SCAN", "starting_structure": "a calculated one from the Open Quantum Materials Database"}, "values": {"plasma_frequency_eV": 3.2, "rms_fermi_velocity_1e5_m_per_s": 5.72, "resistivity_times_mean_free_path_1e-16_ohm_m2": 28.9, "lowest_plasma_frequency_eV": 0.81, "highest_plasma_frequency_eV": 5.41, "resistivity_times_mean_free_path_along_best_axis_1e-16_ohm_m2": 10.4, "resistivity_times_mean_free_path_along_worst_axis_1e-16_ohm_m2": 345}, "ground_state": {"method": "r²SCAN", "program": "dft", "energy_above_hull_meV_per_atom": 0, "magnetic_order": "none"}, "notes_on_the_results": {"notes": ["The plasma frequency is 5.41 eV along a, 0.95 along c and 0.81 along b, with a root mean square of 3.20. On their own k-mesh, these sums have 0.22 states per eV and atom at the Fermi level.", "The resistivity times λ is 10.4 × 10⁻¹⁶ Ω m² along a, 206 along c and 345 along b, with a harmonic mean of 28.9.", "Its free electrons move almost only along one direction. Such a metal often opens a gap by a Peierls distortion, which needs a larger cell or less symmetry than the relaxation allows."]}, "run_times": {"this_property": ["r²SCAN single point with band energies (9 atoms, 288 k-points, bands at 84 k-points): 59 s on 4 vCPUs (Intel Xeon).", "r²SCAN single point with band energies, 4 runs (9 atoms, 288 k-points): from 22 s (bands at 228 k-points) to 41 s (bands at 552 k-points) on 16 vCPUs (AMD EPYC), summing to 2.0 min.", "BoltzTraP2, band interpolation and Boltzmann transport, 3 runs (9 atoms, 5 bands): from 5 s (84 irreducible k-points) to 5 s (552 irreducible k-points) on 4 vCPUs (AMD EPYC), summing to 15 s.", "Together these used 37 vCPU-minutes."]}}